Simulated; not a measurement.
{"formula": "BiFeSe", "space_group": "P2_1/c", "property": "Bader charges", "method": {"name": "r²SCAN, with Bader's analysis of the density", "program": "our DFT code", "known_error": "In our tests on over 100 crystals, our DFT code's and VASP's mean charges of an element differed by 0.01 e in the median, and by about 0.3 e at most, in perchlorates, where our DFT code's match a calculation with all the electrons."}, "notes": ["A Bader charge is not an oxidation state: in a salt it's usually smaller, and in an alloy it also counts how the atoms share the space.", "Our own script averages the atoms' charges, and gives any maximum of the density on a bond between two like atoms of a non-metal or metalloid to those atoms.", "Electrons between the atoms, as in an electride, count as an atom's unless the density has a maximum there.", "The values leave out spin–orbit coupling.", "The remaining notes are on the crystal's structure and ground state.", "r²SCAN can give a metal moments that are too large, or that the real one lacks, and can choose the wrong order."], "values": {"mean_charges_e": {"Bi": 0.23, "Fe": 0.54, "Se": -0.77}, "mean_basin_volumes_Å3": {"Bi": 27.8, "Fe": 12.9, "Se": 25.3}}, "structure": {"cell": {"a": 6.573, "b": 6.55, "c": 6.615, "beta": 112.07}, "sites": [["Bi", "4e", 0.1385, 0.1359, 0.3686], ["Fe", "4e", 0.3063, 0.5113, 0.3001], ["Se", "4e", 0.3428, 0.6348, 0.6611]], "relaxed_in": "r²SCAN", "starting_structure": "a calculated one from the Alexandria database"}, "ground_state": {"method": "r²SCAN", "program": "our DFT code", "energy_above_hull_meV_per_atom": 214, "magnetic_order": "antiferromagnetic"}, "notes_on_the_results": {"notes": ["The remaining notes are on the crystal's structure and ground state.", "Spin–orbit coupling takes the ground state's density of states at the Fermi level from 0.43 to 0.29 per eV per atom."]}, "run_times": {"this_property": ["Our DFT code, r²SCAN single point with Bader charges (24 atoms, 180 k-points, spin-polarised): 3.7 min on 16 vCPUs (AMD EPYC)."]}}